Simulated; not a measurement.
{"formula": "ScIr2Sn2", "space_group": "Pmmn", "property": "Mössbauer parameters", "of": {"nucleus": "119Sn"}, "method": {"name": "r²SCAN", "program": "dft", "known_error": "In our tests its isomer shifts missed 27 measured ones by 0.12 mm/s on average, and its splittings were typically a quarter off, and too large for tin(II)."}, "notes": ["The parameters are for atoms at rest. Velocities are for the γ ray of 23.87 keV. The splitting has the sign of eQVzz, for the excited level's tabulated quadrupole moment Q of −132 mb (Stone, IAEA, INDC(NDS)-0833, 2021). A site's number counts its element's sites in the structure's order.", "The isomer shift is against CaSnO₃ or SnO₂, from the density at the nucleus by a straight line that is fitted to the measured shifts of 27 sites. How well it ranks similar crystals hasn't been tested.", "Spin–orbit coupling is left out, which can move the gradients at and beside Ir and Sn. In our tests it moved some heavy elements' by next to nothing, and Bi's in Bi₂Se₃ by over half."], "values": {"sites": {"Sn1": {"isomer_shift_mm_per_s": 1.63, "quadrupole_splitting_mm_per_s": 0.86, "Vzz_1e21_V_per_m2": -10.0, "asymmetry": 0.43, "Vzz_axis": "along c"}, "Sn2": {"isomer_shift_mm_per_s": 1.43, "quadrupole_splitting_mm_per_s": 1.16, "Vzz_1e21_V_per_m2": -13.9, "asymmetry": 0.19, "Vzz_axis": "along a"}}, "mean_isomer_shift_mm_per_s": 1.53}, "structure": {"origin_choice": 2, "cell": {"a": 4.353, "b": 4.493, "c": 9.871}, "sites": [["Sc", "2a", 0.25, 0.25, 0.1755], ["Ir", "2b", 0.25, 0.75, 0.3348], ["Ir", "2b", 0.25, 0.75, 0.9969], ["Sn", "2a", 0.25, 0.25, 0.4929], ["Sn", "2a", 0.25, 0.25, 0.827]], "relaxed_in": "r²SCAN", "starting_structure": "a calculated one from the Alexandria database"}, "ground_state": {"method": "r²SCAN", "program": "dft", "energy_above_hull_meV_per_atom": 24, "magnetic_order": "none"}, "notes_on_the_results": {"notes": ["By Löwdin's projections, Sn1's valence shell holds 1.38 s and 2.64 p electrons, of which the p orbital along the axis of Vzz holds 0.99 electrons, and the two across it 0.83 each on average; Sn2's valence shell holds 1.38 s and 2.90 p electrons, of which the p orbital along the axis of Vzz holds 1.06 electrons, and the two across it 0.92 each on average. These counts move charge from anions to cations, so they compare only between sites with like neighbours, and to about 0.03 electron. In our tests an imbalance of under 0.2 electron followed the gradient poorly. In a few test crystals an s electron was worth about +3.6 mm/s of shift, and a p electron −0.4."]}, "run_times": {"this_property": ["r²SCAN single point with electric field gradients, 2 runs (10 atoms): 10 s (968 k-points) and 24 s (2,016 k-points) on 16 vCPUs (AMD EPYC).", "r²SCAN single point (10 atoms, 486 k-points): 42 s on 4 vCPUs (AMD EPYC).", "Together these used 12 vCPU-minutes."]}}